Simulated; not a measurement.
{"title": "an adsorbed CuCl taking Cl from the terrace, and leaving as CuCl₂, on Cu(100) with 6 Cl on the cell's terrace", "sort": "a metal adatom's uptake of a ligand, and its desorption", "process": "chemical etching, by neutral molecules or atoms in a vacuum, with no ions, light or solvent", "equation": "*CuCl + *Cl → CuCl₂(g)", "notation": "A star marks an atom or group that is bound to the metal, and (g) one molecule in the gas. The adatom is written with every ligand that touches it, whether or not that also touches the terrace.", "surface": "Cu(100), with one Cu adatom as *CuCl, and 6 further Cl on the terrace in each cell (5.9 per nm²). A learned potential relaxed 192 arrangements, and DFT 2 of the lowest that have just those ligands on the adatom, a further Cl near it and a whole terrace. The lowest that kept those ligands and the terrace in DFT is used, and another form may be lower.", "series": [{"series": "A metal's adatom takes a ligand from the terrace and desorbs (the element that it takes: Cl; the atoms of that element that it already has: 1; its other ligands, which are O atoms: 0; the atoms of that element on the cell's terrace: 6)", "what_changes": "the metal and its face", "here": "Cu on Cu(100)"}, {"series": "A metal's adatom takes a ligand from the terrace and desorbs (the metal and its face: Cu on Cu(100); the element that it takes: Cl; the atoms of that element that it already has: 1; its other ligands, which are O atoms: 0)", "what_changes": "the atoms of that element on the cell's terrace", "here": 6}], "method": {"slab": "The slab was cut from the bulk crystal, with 4 atomic layers. The lowest 2 are held at the bulk's places. For this record DFT relaxed all but the 32 held atoms of the slab's 72 (Cu₆₅Cl₇), in a periodic cell of 10.07 by 10.07 Å at 90° (1.01 nm²) that is 20 Å high.", "dft": "Plane-wave PAW DFT, with a cutoff of 510 eV (around which the plane waves fade out), a 4×4 mesh of k-points shifted from Γ by 0.5 and 0.5 of a step, Gaussian smearing of 0.2 eV and a dipole correction. Each gas is one molecule in a box, at the same cutoff. Structures were converged on r²SCAN+rVV10's own forces, to 0.03 eV/Å unless a doubt says otherwise, by our optimiser, in which a learned potential only chooses the next point. Each energy is then a single point with a search for lower electronic states, magnetic ones included. The values in rev-vdW-DF2 and RPBE are such single points on r²SCAN+rVV10's structures, and not those methods' own minima or saddles. RPBE has no dispersion term, so can put a state that dispersion binds, as it does a large adsorbed molecule, far too high.", "search": "Paths were searched with the potential PET-MAD (PET-MAD-S 1.6, learned from r²SCAN without spin), with D3(BJ) added. From 6 choices of reacting atoms it relaxed 401 poses with the bonds half made, tried to climb from 20 of them to saddles, and drove the bonds from 40 other starts, and found 40 paths, repeats included. The choices were of these sorts: with Cl pulled along the terrace; with Cl pulled off the terrace. 4 of the lowest paths were then tried in DFT. The record gives the lowest, preferring those without side reactions. Each saddle has a negative curvature in DFT, and was followed down on both sides. A lower path, or another reaction altogether, may exist. Beside those counts, a second search from 57 new starts, with another learned potential, offered DFT one further path.", "zero_point_terms": "They are harmonic, from the vibrations of 20 atoms at and around the reacting bonds, with all the others held.", "warnings": "The optimiser's points go through the program's interface for dynamics, which can warn of a trajectory's energy whenever the search jumps to an unrelated structure. A real change of electronic state at a given structure shows against its single point, and is then listed as a doubt."}, "known_errors": ["This sort of step hasn't been checked against measurements. In a related check of 14 measured bonds of H, O, Cl and I atoms to metals, r²SCAN+rVV10 overbound by a mean 12% (28% in the four with a halogen), where RPBE erred by 5%.", "In 25 such steps whose site and path were searched again, from other seeds and harder, the barrier moved by a mean 0.09 eV (16%). It fell by 0.1 to 0.2 eV in four, and rose by 0.1 to 0.5 eV in six. ", "Energies are electronic ones, extrapolated to no smearing, with no zero-point, thermal or entropy terms and no spin–orbit coupling. They hold for this slab and coverage, and the slab's size wasn't varied for this case.", "The adatom stands for one that a step edge, an ion or earlier etching has supplied, and the cost of making it isn't included. Real metals often etch through a thicker reacted layer, or as dimers and trimers, which weren't calculated."], "doubts": ["The leaving molecule has an open shell, for which semilocal DFT without spin–orbit coupling is less sure. That bears only on the energies to the gas."], "reacting_bonds": {"mechanism_searched": "The adatom binds one more Cl, which may also stay bound to the terrace. The path ends at the adsorbed CuCl₂, if that has a minimum, and the desorption is then given only as an energy.", "bonds_to_form": ["Cu65–Cl69"], "bonds_free_to_break_or_stay": ["Cu61–Cl69", "Cu57–Cl69", "Cu62–Cl69", "Cu58–Cl69"]}, "outcome": "One saddle was found on the path. The step's largest rise is from the path's end to the products apart. At the path's end the new ligand is on 1 terrace atom.", "values": [{"quantity": "barrier", "definition": "The energy of the saddle less that of the surface before the step.", "eV": {"r²SCAN+rVV10": 0.08, "rev-vdW-DF2": 0.05, "RPBE": 0.0}, "agreement": "The slab's 2 methods with dispersion span 0.03 eV.", "zero_point_term_to_add_eV": {"r²SCAN+rVV10": -0.01}}, {"quantity": "reverse barrier", "definition": "The energy of the saddle less that of the path's end.", "eV": {"r²SCAN+rVV10": 0.33, "rev-vdW-DF2": 0.36, "RPBE": 0.43}, "agreement": "The slab's 2 methods with dispersion span 0.03 eV, or 9% of r²SCAN+rVV10's value.", "zero_point_term_to_add_eV": {"r²SCAN+rVV10": -0.01}}, {"quantity": "largest rise", "definition": "Each method's own largest rise from one state to a later one, between the reactants and the products, among the states that it calculated. In r²SCAN+rVV10 it's from the path's end to the products apart.", "eV": {"r²SCAN+rVV10": 3.66, "rev-vdW-DF2": 3.16, "RPBE": 1.76}, "agreement": "The slab's 2 methods with dispersion span 0.50 eV, or 14% of r²SCAN+rVV10's value.", "zero_point_term_to_add_eV": {"r²SCAN+rVV10": -0.03}}, {"quantity": "reaction energy", "definition": "The energy of the products apart less that of the surface before the step. It's negative where the step releases energy. The surface after is the lowest of 3 relaxed forms.", "eV": {"r²SCAN+rVV10": 3.4, "rev-vdW-DF2": 2.85, "RPBE": 1.33}, "agreement": "The slab's 2 methods with dispersion agree on the sign, and span 0.55 eV, or 16% of r²SCAN+rVV10's value. RPBE, without dispersion, has the same sign as r²SCAN+rVV10.", "zero_point_term_to_add_eV": {"r²SCAN+rVV10": -0.03}}, {"quantity": "reaction energy before anything leaves", "definition": "The energy of the path's end less that of the surface before the step. The path's end may not be the adsorbed product's lowest form.", "eV": {"r²SCAN+rVV10": -0.26, "rev-vdW-DF2": -0.31, "RPBE": -0.43}, "agreement": "The slab's 2 methods with dispersion agree on the sign, and span 0.05 eV, or 19% of r²SCAN+rVV10's value. RPBE, without dispersion, has the same sign as r²SCAN+rVV10.", "zero_point_term_to_add_eV": {"r²SCAN+rVV10": 0.0}}, {"quantity": "desorption energy of what leaves", "definition": "The energy of the products apart less that of the path's end. It includes the surface's relaxation afterwards, and no barrier to it was searched for. The path's end may not be the adsorbed product's lowest form.", "eV": {"r²SCAN+rVV10": 3.66, "rev-vdW-DF2": 3.16, "RPBE": 1.76}, "agreement": "The slab's 2 methods with dispersion agree on the sign, and span 0.50 eV, or 14% of r²SCAN+rVV10's value. RPBE, without dispersion, has the same sign as r²SCAN+rVV10.", "zero_point_term_to_add_eV": {"r²SCAN+rVV10": -0.03}}], "rate_constants": {"about": "log₁₀ of rates in s⁻¹ over one saddle at one site, by harmonic transition-state theory. Each takes its method's energies, and r²SCAN+rVV10's quantum vibrations of the atoms that the zero-point terms cover, with those under 50 cm⁻¹ raised to that. The spread is that of the methods with dispersion. It isn't the whole error, since tunnelling, other paths, anharmonic motion and the other atoms' entropy are left out. None is given where a barrier is too low for the theory, or from a molecule that the method binds by under 3kT. They haven't been checked against measurements, and aren't rates of growth or etching.", "tables": [{"of": "From the surface before the step over the saddle. The products lie above this saddle, so the whole step can be far slower.", "rates": [{"celsius": 25, "log10_per_second": {"r²SCAN+rVV10": 11.5, "rev-vdW-DF2": null, "RPBE": null}}, {"celsius": 250, "log10_per_second": {"r²SCAN+rVV10": 12.1, "rev-vdW-DF2": null, "RPBE": null}}]}, {"of": "Backwards from the path's end over the saddle.", "rates": [{"celsius": 25, "log10_per_second": {"r²SCAN+rVV10": 6.8, "rev-vdW-DF2": 6.4, "RPBE": 5.2}, "spread_in_decades": 0.4}, {"celsius": 250, "log10_per_second": {"r²SCAN+rVV10": 9.2, "rev-vdW-DF2": 9.0, "RPBE": 8.3}, "spread_in_decades": 0.2}, {"celsius": 600, "log10_per_second": {"r²SCAN+rVV10": 10.5, "rev-vdW-DF2": 10.4, "RPBE": 9.9}, "spread_in_decades": 0.1}]}]}, "notes": ["In the surface after the step the other adsorbed Cl atoms are in the lowest arrangement that was relaxed for this record, so the energies to the gas include their rearranging.", "A separate search found no form of the adsorbed product that lies more than 0.05 eV below the path's end in r²SCAN+rVV10.", "rev-vdW-DF2's values are less sure, since the program warned of the leaving gas (fractionally occupied shell)."], "states": {"about": "All of these are r²SCAN+rVV10's, unless a key names another method. An atom's number is its place in the cell, and a bonded neighbour is any atom within about 1.3 times the sum of the covalent radii, which at a saddle can be a mere contact. Energies count from the surface before the step, with any arriving gas far away. An imaginary wavenumber is from DFT's curvature along a direction that the optimiser's model gave, so its size is a lower limit. Atoms' moments are Hirshfeld's. Where a molecule has no bound empty level, its LUMO is a state of its box. A d band's centre is taken from 10 eV below the Fermi level to 5 eV above. The dipole is the whole cell's, and is positive where its positive end is on top.", "in_order": [{"state": "the surface before the step", "is": "a minimum", "energy_eV": 0.0, "lengths_Å": {"Cu65–Cl69": 3.61, "Cu61–Cl69": 2.46, "Cu57–Cl69": 2.44, "Cu62–Cl69": 2.45, "Cu58–Cl69": 2.45}, "bonded_neighbours_Å": {"Cu57": "Cl69 2.44, Cl71 2.51, 8 Cu at 2.52 to 2.54", "Cu58": "Cl69 2.45, Cl72 2.54, 8 Cu at 2.51 to 2.53", "Cu61": "9 Cu at 2.41 to 2.54, Cl69 2.46", "Cu62": "Cl69 2.45, Cl70 2.50, 8 Cu at 2.52 to 2.54", "Cu65": "Cl66 2.18, Cu49 2.40, Cu64 2.40, Cu52 2.40, Cu61 2.41", "Cl69": "Cu57 2.44, Cu58 2.45, Cu62 2.45, Cu61 2.46"}, "bader_charges_e": {"Cu57": 0.25, "Cu58": 0.24, "Cu61": 0.1, "Cu62": 0.24, "Cu65": 0.32, "Cl69": -0.55}, "work_function_eV": 5.26, "d_band_centres_from_the_fermi_level_eV": {"Cu57": -2.67, "Cu58": -2.68, "Cu61": -2.78, "Cu62": -2.67, "Cu65": -2.37}, "dipole_e_Å": -0.36}, {"state": "the path's start", "is": "a minimum", "energy_eV": 0.0, "lengths_Å": {"Cu65–Cl69": 3.59, "Cu61–Cl69": 2.46, "Cu57–Cl69": 2.44, "Cu62–Cl69": 2.44, "Cu58–Cl69": 2.44}}, {"state": "the saddle", "is": "a saddle", "energy_eV": 0.08, "lengths_Å": {"Cu65–Cl69": 2.91, "Cu61–Cl69": 2.29, "Cu57–Cl69": 2.58, "Cu62–Cl69": 2.57, "Cu58–Cl69": 3.01}, "angles_deg": {"Cu61–Cl69–Cu65": 53, "Cu57–Cl69–Cu65": 99, "Cu62–Cl69–Cu65": 100, "Cu58–Cl69–Cu65": 137}, "imaginary_wavenumber_per_cm": 91, "bonded_neighbours_Å": {"Cu57": "8 Cu at 2.50 to 2.57, Cl71 2.51, Cl69 2.58", "Cu58": "Cl72 2.45, 8 Cu at 2.50 to 2.51", "Cu61": "Cl69 2.29, 9 Cu at 2.38 to 2.52", "Cu62": "8 Cu at 2.50 to 2.57, Cl70 2.52, Cl69 2.57", "Cu65": "Cl66 2.18, Cu61 2.38, Cu49 2.43, Cu64 2.43, Cu52 2.47", "Cl69": "Cu61 2.29, Cu62 2.57, Cu57 2.58"}, "bader_charges_e": {"Cu57": 0.24, "Cu58": 0.17, "Cu61": 0.12, "Cu62": 0.24, "Cu65": 0.4, "Cl69": -0.56}, "work_function_eV": 5.29, "dipole_e_Å": -0.39}, {"state": "the path's end", "is": "a minimum", "energy_eV": -0.26, "lengths_Å": {"Cu65–Cl69": 2.16, "Cu61–Cl69": 2.3, "Cu57–Cl69": 3.26, "Cu62–Cl69": 3.26, "Cu58–Cl69": 3.98}, "bonded_neighbours_Å": {"Cu57": "Cl71 2.44, 8 Cu at 2.48 to 2.54", "Cu58": "Cl72 2.45, 8 Cu at 2.46 to 2.53", "Cu61": "Cl69 2.30, 9 Cu at 2.50 to 2.56", "Cu62": "Cl70 2.44, 8 Cu at 2.48 to 2.54", "Cu65": "Cl66 2.16, Cl69 2.16, Cu49 2.54, Cu64 2.54, Cu52 2.56, Cu61 2.56", "Cl69": "Cu65 2.16, Cu61 2.30"}, "bader_charges_e": {"Cu57": 0.17, "Cu58": 0.14, "Cu61": 0.16, "Cu62": 0.17, "Cu65": 0.52, "Cl69": -0.54}, "work_function_eV": 5.29, "dipole_e_Å": -0.39}, {"state": "the surface after the step", "is": "a minimum", "bonded_neighbours_Å": {"Cu57": "8 Cu at 2.52 to 2.54, Cl68 2.52, Cl67 2.53", "Cu58": "Cl68 2.38, 8 Cu at 2.46 to 2.56", "Cu61": "8 Cu at 2.52 to 2.54, Cl70 2.52, Cl68 2.53", "Cu62": "Cl68 2.39, 8 Cu at 2.46 to 2.56"}, "bader_charges_e": {"Cu57": 0.23, "Cu58": 0.14, "Cu61": 0.23, "Cu62": 0.14}, "work_function_eV": 5.0, "dipole_e_Å": -0.23}, {"state": "the leaving gas", "is": "a molecule of CuCl₂", "lengths_Å": {"Cu65–Cl69": 2.03}, "bonded_neighbours_Å": {"Cu65": "Cl66 2.03, Cl69 2.03", "Cl69": "Cu65 2.03"}, "bader_charges_e": {"Cu65": 0.87, "Cl69": -0.43}, "moments_muB": {"molecule": -1.0, "Cu65": -0.49, "Cl66": -0.26, "Cl69": -0.26}, "homo_lumo_gap_eV": {"r²SCAN+rVV10": 0.42}}]}, "structures": {"about": "Positions in Å of the reacting groups and the atoms that hold them, with the vacuum along +z. The minima and saddles are r²SCAN+rVV10's. The slab is periodic in its plane, so two bonded atoms may be printed a cell apart.", "the path's start": "Cu49 5.01 5.03 11.32; Cu52 5.08 2.47 11.38; Cu57 -0.01 5.04 11.37; Cu58 -0.01 7.56 11.38; Cu61 2.52 5.03 11.36; Cu62 2.51 7.57 11.37; Cu64 2.52 2.55 11.32; Cu65 3.79 3.76 12.95; Cl66 5.23 2.32 13.74; Cl69 1.26 6.30 13.04", "the saddle": "Cu49 5.02 5.03 11.30; Cu52 5.06 2.50 11.41; Cu57 0.01 5.07 11.40; Cu58 -0.02 7.57 11.34; Cu61 2.52 5.03 11.28; Cu62 2.48 7.54 11.40; Cu64 2.52 2.53 11.30; Cu65 3.70 3.85 12.97; Cl66 5.14 2.42 13.76; Cl69 1.65 5.91 13.21", "the path's end": "Cu49 5.01 5.01 11.33; Cu52 5.06 2.49 11.38; Cu57 -0.01 5.06 11.35; Cu58 0.00 7.55 11.33; Cu61 2.49 5.06 11.38; Cu62 2.49 7.56 11.35; Cu64 2.55 2.55 11.33; Cu65 3.78 3.78 13.18; Cl66 5.27 2.29 13.66; Cl69 2.28 5.27 13.66"}, "run_times": ["search for an adatom's site with the learned potential PET-MAD and D3(BJ), 2 runs (72 atoms): 361 to 384 s each on 16 vCPUs (Intel Xeon).", "r²SCAN+rVV10 relaxation, with the learned potential PET-MAD choosing the steps, 9 runs (69 to 72 atoms): 91 to 745 s each on 16 vCPUs (AMD EPYC).", "r²SCAN+rVV10 single point, with a search for lower electronic states, 12 runs (69 to 72 atoms): 400 to 1,061 s each on 16 vCPUs (AMD EPYC, Intel Xeon).", "r²SCAN+rVV10 relaxations of a molecule in the DFT code, from several shapes and spins (3 atoms): 491 s on 8 vCPUs (AMD EPYC).", "starts for a second search with the learned potential PET-MAD and D3(BJ), 2 runs (72 atoms): 169 to 362 s each on 8 vCPUs (AMD EPYC).", "searches for saddles and their ends with a learned potential, and not DFT, 2 runs (72 atoms): 5 s each on one shared H100.", "single points on a second search's paths with the learned potential PET-MAD and D3(BJ), 2 runs (72 atoms): 32 to 50 s each on 4 vCPUs (AMD EPYC, Intel Xeon).", "search for the step's paths with the learned potential PET-MAD and D3(BJ), 2 runs (72 atoms): 515 to 635 s each on 16 vCPUs (AMD EPYC, Intel Xeon).", "r²SCAN+rVV10 search for saddles and their ends in the DFT code, with the learned potential PET-MAD choosing the steps (72 atoms): 2,081 s on 16 vCPUs (Intel Xeon).", "relaxations with the learned potential PET-MAD and D3(BJ) (69 atoms): 523 s on 8 vCPUs (AMD EPYC).", "r²SCAN+rVV10 relaxation of a molecule in the DFT code, with the learned potential PET-MAD choosing the steps, 3 runs (3 atoms): 166 to 428 s each on 8 vCPUs (AMD EPYC).", "r²SCAN+rVV10 single point of a molecule in the DFT code, with a search for lower electronic states, 2 runs (3 atoms): 108 to 117 s each on 8 vCPUs (AMD EPYC).", "rev-vdW-DF2 single point of a molecule in the DFT code, with a search for lower electronic states (3 atoms): 119 s on 8 vCPUs (Intel Xeon).", "RPBE single point of a molecule in the DFT code, with a search for lower electronic states (3 atoms): 129 s on 8 vCPUs (Intel Xeon).", "rev-vdW-DF2 single point, with a search for lower electronic states, 2 runs (72 atoms): 265 to 442 s each on 16 vCPUs (AMD EPYC).", "RPBE single point, with a search for lower electronic states, 2 runs (72 atoms): 215 to 379 s each on 16 vCPUs (AMD EPYC, Intel Xeon).", "rev-vdW-DF2 single points on 3 structures in the DFT code, with a search for lower electronic states (72 atoms): 636 s on 16 vCPUs (AMD EPYC).", "RPBE single points on 3 structures in the DFT code, with a search for lower electronic states (72 atoms): 1,224 s on 16 vCPUs (Intel Xeon).", "r²SCAN+rVV10 force constants by finite differences in the DFT code, 4 runs (69 to 72 atoms): 2,554 to 3,746 s each on 16 vCPUs (AMD EPYC).", "r²SCAN+rVV10 force constants by finite differences in the DFT code (3 atoms): 682 s on 8 vCPUs (Intel Xeon)."]}